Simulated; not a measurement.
{"step": "SiH3N(CH3)2* → N(CH3)2* + SiH3*", "covered_by": "Si*, 12 in the cell, or 8.8 a nm²", "face": "C54-TiSi₂(111)", "about": "Part of a network of reactions for the thermal atomic layer deposition of TiSi2 on itself. The slab was cut from the crystal at rev-vdW-DF2's lattice (a = 4.805, b = 8.267, c = 8.541 Å), and is 6.9 Å thick, with its lowest 42% of atoms held and Si outermost. In rev-vdW-DF2 it had the lowest surface energy of 26 endings of 9 low-index faces that aren't polar, each in its smallest cell, at chemical potentials midway between those of the film's equilibria with its two neighbouring solids. In rev-vdW-DF2's tests of this slab with Cl, CO and an adatom, a finer k-mesh than the energies' moved an energy of adsorption by up to 0.01 eV (1.1%), a wider cell (where the site was the same) by 0.006 eV (0.5%), and more held layers by 0.04 eV (3.5%), where the percentages are of those energies' mean size. The film is taken to be this form of the crystal, though it may grow in another, or be amorphous.", "method": "Plane-wave PAW DFT in our DFT code. rev-vdW-DF2 made the structures and vibrations, from starts that learned potentials proposed, and r²SCAN+rVV10, optB88-vdW and RPBE are single points on those structures. optB88-vdW is close kin to rev-vdW-DF2, so their agreement shows little. RPBE has no dispersion, so it binds large fragments too weakly, to the slab and to each other. A star marks what is adsorbed. Energies are electronic, with no zero-point energy unless they say so. PET-MAD ran with D3 dispersion. The slab is Ti24Si48, with its lowest 30 atoms held, in a cell of 1.36 nm² by 25 Å, with a dipole correction. Its k-mesh is 2×2 shifted for structures and 3×3 for energies, which are extrapolated from a Gaussian smearing of 0.2 eV. Each energy had a search for lower electronic states. rev-vdW-DF2's also tested for a magnet, and the other methods have spin only where it found one. In a bond or a structure the slab's atoms are marked (s) and the layer's (l), and z is from the slab's highest atom under the layer alone. Atoms count as bonded within 1.22 times the sum of their covalent radii plus 0.1 Å, and hollows of different stacking aren't told apart. Wavenumbers are with the slab held still, so by the reduced mass the stretch of a bond to one of its atoms is too low, by up to about half where that atom is much the lighter. The layer is held still too, so the stretch of a heavy atom's bond to one of its light atoms can be several times too low. The layer serves as the surface. Its atoms stay near their places in the lowest arrangement found in which all touch the slab, and none of the slab's moves by over about 1.8 Å. Each energy is taken against that layer alone. Whatever the equation names is added to the whole layer. Whether such a layer would form, or last at a process's temperature, isn't tested here. Each reactant and product is at its lowest found, in a cell of its own with the whole layer. But SiH3N(CH3)2* was sought by landing the free molecule, so a lower form may lie behind a barrier. A path may pass through such a form, and the values still count from the given one.", "the_layer_alone_in_rev-vdW-DF2": {"copies_by_their_bonds": {"Si to 4 Si and 2 Ti": 6, "Si to 2 Si and 1 Ti": 6}, "contacts_of_bonding_length_between_copies": {"Si–Si": 12}, "it_rebuilds_the_face": "It moves atoms of the slab by up to about 1.2 Å."}, "search": "The learned potential PET-MAD began 18 scans and 40 guesses with the bonds half made, and refined the lowest. DFT tried 3 of its lowest paths, and a lower one may exist. Moves between sites are taken to be faster than the step.", "known_errors": ["Against 15 barriers of small molecules on Ru, Rh, Ir and NiAl, derived from measurements (three are those of functionals that match molecular beams, one of them RPBE), the mean absolute error was 0.41 eV (46% of the mean size) in rev-vdW-DF2, 0.50 (55%) in r²SCAN+rVV10, 0.35 (39%) in optB88-vdW and 0.16 (18%) in RPBE. On average rev-vdW-DF2 put the 7 from the gas 0.56 eV (77%) too low, the 5 splittings on the surface 0.29 eV (31%) too low and the 3 recombinations 0.28 eV (22%) too high. In rev-vdW-DF2, 29 differences between them of over 0.2 eV (0.87 on average) were 58% off, and 86% had the right sign. So rev-vdW-DF2 missed our pass mark (0.2 eV and 25%, with differences under 50% off and 85% right in sign). RPBE met it. Trends between faces are barely tested. No measured case had a halogen, a precursor or a large ligand, or was on Mo or a silicide.", "That check is of clean faces. Among spectators only two values were checked, water's binding among O on Ru and CO's barrier to burning among O on Rh (with 0.44 of a layer, against the measured 0.5), and the mean absolute error was 0.18 eV (20% of the mean size) in rev-vdW-DF2, 0.33 (37%) in r²SCAN+rVV10, 0.18 (21%) in optB88-vdW and 0.27 (30%) in RPBE. These are too few for a pass.", "A lower arrangement may exist. A fragment that is no step's reactant has seldom had such a start.", "Of 161 random states and tops on covered faces, a search twice as long from another seed found one lower by over 0.1 eV for 29 (18%), by 1.12 eV at most, and only a higher one for 25. It found one for 1 of the 2 that had none.", "In 14 random cases with no spin in the narrower cells, VASP's r²SCAN+rVV10 gave the saddles' heights over their two ends within 0.008 eV of this program's on average (1.0% of their mean size), and 0.04 eV at worst."], "outcome": "The top is a saddle that was converged on DFT's forces, with a negative curvature along its mode. DFT relaxations from its two sides gave the structures before and after it. Those could stop at 0.05 eV/Å, so either may be a shelf and no true minimum.", "top_above_the_reactants_eV": {"covered": {"rev-vdW-DF2": 0.59, "r²SCAN+rVV10": 0.61, "optB88-vdW": 0.62, "RPBE": 0.65, "range": "0.06 eV, 10% of their mean size (0.03 eV without RPBE)"}}, "top_above_the_free_molecule_eV": {"covered": {"rev-vdW-DF2": -0.29, "r²SCAN+rVV10": -0.37, "optB88-vdW": -0.28, "RPBE": 0.84, "range": "1.21 eV, 272% of their mean size (0.09 eV without RPBE)", "signs": "differ, but only by RPBE's"}}, "top_above_the_products_eV": {"covered": {"rev-vdW-DF2": 0.8, "r²SCAN+rVV10": 0.9, "optB88-vdW": 0.83, "RPBE": 1.15, "range": "0.35 eV, 38% of their mean size (0.10 eV without RPBE)"}}, "reaction_energy_eV": {"covered": {"rev-vdW-DF2": -0.21, "r²SCAN+rVV10": -0.28, "optB88-vdW": -0.21, "RPBE": -0.51, "range": "0.30 eV, 99% of their mean size (0.07 eV without RPBE)", "signs": "agree"}, "clean": {"rev-vdW-DF2": -0.03, "r²SCAN+rVV10": -0.03, "optB88-vdW": -0.05, "RPBE": 0.02}}, "rates": {"about": "By transition-state theory, at kT/h over the highest in free energy of the top and the two sides, with no tunnelling, diffusion or count of equivalent paths. Where two fragments meet, a constant is per site, and is to be multiplied by both coverages. The adsorbate's atoms vibrate harmonically on a rigid slab, with imaginary modes and those under 50 cm⁻¹ raised to that, which understates the entropy of what is loosely bound. They leave out the layer's own vibrations and the entropy of its arrangements.", "°C": [200, 300, 400], "forward": {"rev-vdW-DF2_zero_point_change_to_the_top_eV": -0.02, "rev-vdW-DF2_prefactor_over_the_top_at_300_°C_per_s": "1.2e+12", "log10_rate_constant_per_s": {"rev-vdW-DF2": [6.1, 7.1, 7.9], "r²SCAN+rVV10": [5.8, 6.9, 7.7], "optB88-vdW": [5.7, 6.8, 7.6], "RPBE": [5.5, 6.6, 7.4], "range": [0.6, 0.5, 0.5], "range_without_RPBE": [0.4, 0.3, 0.3]}}, "backward": {"rev-vdW-DF2_zero_point_change_to_the_top_eV": 0.05, "rev-vdW-DF2_prefactor_over_the_top_at_300_°C_per_s": "4.1e+10", "log10_rate_constant_per_s": {"rev-vdW-DF2": [1.6, 3.2, 4.2], "r²SCAN+rVV10": [0.6, 2.3, 3.5], "optB88-vdW": [1.3, 2.9, 4.0], "RPBE": [-2.1, 0.1, 1.6], "range": [3.7, 3.1, 2.6], "range_without_RPBE": [1.0, 0.9, 0.7]}}, "from_the_gas": {"about": "Of an ideal gas that is trapped at every collision, and then either leaves or takes this step, on 15 sites a nm².", "collisions_per_site_and_s_at_10_Pa": [9300.0, 8500.0, 7800.0], "log10_chance_per_collision": {"rev-vdW-DF2": [-3.2, -3.6, -3.8], "r²SCAN+rVV10": [-2.5, -3.0, -3.3], "optB88-vdW": [-3.4, -3.8, -3.9], "RPBE": [-15.3, -13.5, -12.3], "range": [12.8, 10.5, 9.0], "range_without_RPBE": [0.9, 0.8, 0.6]}}}, "in_rev-vdW-DF2": {"apart": {"SiH3N(CH3)2*": "N to 1 Si", "N(CH3)2*": "N to 1 Si", "SiH3*": "Si to 1 Si"}, "along_the_path": {"before": {"eV_against_the_top_on_the_structures_mesh": -0.58, "parting_N5–Si10_Å": 1.84, "bonded": "N to 1 Si"}, "top": {"eV_against_the_top_on_the_structures_mesh": 0.0, "parting_N5–Si10_Å": 2.05, "bonded": "N to 1 Si; Si to 1 Si"}, "after": {"eV_against_the_top_on_the_structures_mesh": -0.4, "parting_N5–Si10_Å": 2.99, "bonded": "N to 1 Si; Si to 1 Si"}}, "at_the_top": {"bonds_to_the_slab_Å": {"N5–Si(l)": [1.86], "Si10–Si(l)": [2.77]}, "own_bonds_Å": {"C1–N5": 1.49, "N5–C6": 1.49, "N5–Si10": 2.05, "Si10–H11": 1.51, "Si10–H12": 1.5, "Si10–H13": 1.51}, "bader_charge_e": -0.33, "bader_charges_e": {"C1": 0.26, "N5": -1.47, "C6": 0.28, "Si10": 2.36}, "work_function_eV": {"the_layer_alone": 5.03, "with_it": 4.41}, "wavenumbers_cm-1": "166i 67 89 107 207 220 225 252 275 290 295 427 491 555 724 826 860 910 994 1064 1068 1095 1143 1199 1377 1403 1418 1430 1439 1447 2008 2051 2131 2930 2935 3002 3006 3013 3036", "structure_Å": "C1 0.00 0.00 3.12; H2 1.09 0.08 2.99; H3 -0.37 -0.82 2.48; H4 -0.24 -0.22 4.17; N5 -0.66 1.28 2.72; C6 -0.17 2.37 3.60; H7 -0.46 2.15 4.64; H8 0.93 2.45 3.54; H9 -0.62 3.33 3.29; Si10 -2.68 1.11 2.96; H11 -2.36 0.78 4.40; H12 -2.93 2.57 2.78; H13 -4.02 0.42 2.85; Si(l) -0.43 1.58 0.90; Si(l) -2.47 0.03 0.41"}}, "notes": ["SiH3N(CH3)2* is bound differently on the clean face (N to 1 Si; Si to 1 Si and 1 Ti; H to 1 Ti), so the two faces' values are of unlike states.", "SiH3N(CH3)2* is taken as it lands from the gas, with no full bond from its Si to the slab. A form with one may be much lower, and may be the one in which it lands on another face.", "The clean face's top is no saddle.", "The two faces' tops are bound in unlike ways, so their difference includes a change of path.", "In RPBE the reactant lies above the free molecule at this structure, so barriers and rates from that state mean little there."], "doubts": ["Some of these results are doubtful; see the notes after them."], "notes_on_the_results": {"doubts": ["In rev-vdW-DF2 1 of 5 starts of SiH3N(CH3)2* on the clean face didn't stay as they were. The lowest of those became SiH2N(CH3)2* + H*, 0.27 eV above the given state, which may be short-lived."]}, "run_times": ["a search for a fragment's layers with the learned potential PET-MAD (102 atoms): 2,171 s on 16 vCPUs (AMD EPYC).", "anneals by molecular dynamics, and relaxations with a learned potential, and not DFT (84 atoms): 143 s on one shared H100.", "relaxations with a learned potential, and not DFT (84 atoms): 1 s on one shared H100.", "rev-vdW-DF2 relaxation of a slab in our DFT code, 3 runs (84 atoms): 62 to 110 s each on 16 vCPUs (AMD EPYC, Intel Xeon).", "rev-vdW-DF2 single point on a slab in our DFT code, with a search for lower electronic states, 4 runs (84 to 97 atoms): 19 to 548 s each on 16 vCPUs (AMD EPYC, Intel Xeon).", "a search for a fragment's poses with the learned potential PET-MAD (97 atoms): 1,046 s on 16 vCPUs (AMD EPYC).", "a search for a step's saddles with the learned potential PET-MAD (97 atoms): 1,242 s on 16 vCPUs (AMD EPYC).", "rev-vdW-DF2 search for a saddle and its ends in our DFT code, with the learned potential PET-MAD choosing the steps (97 atoms): 879 s on 16 vCPUs (AMD EPYC).", "r²SCAN+rVV10 single point on a slab in our DFT code, with a search for lower electronic states, 2 runs (84 to 97 atoms): 125 to 273 s each on 16 vCPUs (AMD EPYC, Intel Xeon).", "optB88-vdW single point on a slab in our DFT code, with a search for lower electronic states, 2 runs (84 to 97 atoms): 71 to 107 s each on 16 vCPUs (Intel Xeon).", "RPBE single point on a slab in our DFT code, with a search for lower electronic states, 2 runs (84 to 97 atoms): 77 to 124 s each on 16 vCPUs (Intel Xeon).", "rev-vdW-DF2 force constants of an adsorbate by finite differences in our DFT code, 3 runs (97 atoms): 297 to 748 s each on 16 vCPUs (AMD EPYC)."]}